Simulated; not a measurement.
{"formula": "CuCrV4O12", "space_group": "C2", "property": "orbital make-up of the electronic states", "method": {"name": "r²SCAN+U (U = 1 eV on Cr and 1 eV on V), with Löwdin's projections of the states", "program": "our DFT code", "known_error": "In our tests on eleven compounds of Cr to Ni, VASP's U, which acts on other orbitals than our DFT code's, gave the d states 1 to 9 points more of the valence edge, in one made the lowest empty state another band's, and moved the d states' centre up by up to 0.4 eV and the anion's p down by up to 0.6 in the five where those were compared, while another choice of orbitals often changes a share by 10 to 60% of itself."}, "notes": ["Our DFT code projects the states on free atoms' orbitals, made orthogonal by Löwdin's method, and our own script averages over energy, so counts and shares are approximate.", "A shell's centre is the mean energy of the middle 80% of its filled states, over all its element's atoms, and its marks are the means around their 10% and 90% points. Its count includes its share of the bonds, so a formally empty shell has one too.", "What a shell has below the lowest energy that is counted, as in the 2s bands of N, O and F, is left out, so its count can be short.", "Energies are from the valence-band top, and states are counted down to −12 eV. A shell may have gaps between its marks, so its centre is a mean and needn't be a level. Weight in a distant band can pull a mark far out, and the centre too.", "The U lowers the filled states of the shell that it acts on and raises the empty ones, so these figures depend on its size.", "The shares of the highest filled and the lowest empty state are means over any states that are degenerate with them. Those within 0.3 eV can differ, since a flatter band nearby can outweigh that state.", "The rest of the states lies in shells that aren't named, such as most elements' outer s, or in no orbital, as between the atoms. Most metals' empty p shells aren't projected on, so their neighbours' counts and shares take in part of that weight.", "The remaining notes are on the crystal's structure and ground state.", "r²SCAN binds monovalent Cu in oxides too weakly against divalent Cu and the metal, by about 0.1 eV for each Cu atom in our test against measurement. So it makes Cu₂O unstable against CuO and Cu, though the real one is stable.", "In our tests on oxides, the gap in r²SCAN with a U missed measured ones by 0.5 eV on average, and was about as often too wide as too narrow.", "r²SCAN+U can choose the wrong magnetic order, or give one to a crystal that really has none."], "caution": "The crystal's structure or ground state is in some doubt; see the notes after the results.", "values": {"filled_shells": {"Cu 3d": {"electrons_per_atom": 9.5, "centre_eV": -1.02, "lower_mark_eV": -3.6, "upper_mark_eV": -0.2}, "Cr 3d": {"electrons_per_atom": 4.0, "centre_eV": -3.78, "lower_mark_eV": -6.3, "upper_mark_eV": -1.8}, "V 3d": {"electrons_per_atom": 2.9, "centre_eV": -5.5, "lower_mark_eV": -6.7, "upper_mark_eV": -2.7}, "O 2p": {"electrons_per_atom": 4.8, "centre_eV": -4.71, "lower_mark_eV": -6.5, "upper_mark_eV": -2.9}}, "shares_within_0.3_eV_of_the_valence_band_top_percent": {"Cu 3d": 65, "V 3d": 17, "O 2p": 13, "Cr 3d": 1, "the rest": 4}, "shares_within_0.3_eV_of_the_conduction_band_bottom_percent": {"V 3d": 67, "O 2p": 15, "Cr 3d": 11, "Cu 3d": 2, "the rest": 5}, "shares_of_the_highest_filled_state_percent": {"Cu 3d": 70, "O 2p": 12, "V 3d": 11, "Cr 3d": 1, "the rest": 6}, "shares_of_the_lowest_empty_state_percent": {"V 3d": 64, "Cr 3d": 17, "O 2p": 13, "Cu 3d": 1, "the rest": 5}, "other_spins_edge_below_the_valence_band_top_eV": 0.11, "other_spins_edge_above_the_conduction_band_bottom_eV": 0.06, "top_and_bottom_have_opposite_spins": false}, "structure": {"cell": {"a": 9.846, "b": 8.798, "c": 5.788, "beta": 110.06}, "sites": [["Cu", "2a", 0, 0.0016, 0], ["Cr", "2b", 0, 0.1724, 0.5], ["V", "4c", 0.1987, 0.5019, 0.4851], ["V", "4c", 0.208, 0.6852, 0.0015], ["O", "4c", 0.1083, 0.1688, 0.8624], ["O", "4c", 0.1198, 0.0089, 0.4262], ["O", "4c", 0.1302, 0.5874, 0.195], ["O", "4c", 0.1377, 0.323, 0.4676], ["O", "4c", 0.1474, 0.6077, 0.6985], ["O", "4c", 0.1561, 0.8627, 0.9869]], "relaxed_in": "r²SCAN+U (U = 1 eV on Cr and 1 eV on V)", "starting_structure": "a calculated one from the Alexandria database"}, "ground_state": {"method": "r²SCAN+U", "program": "our DFT code", "energy_above_hull_meV_per_atom": 25, "magnetic_order": "ferromagnetic", "kind_of_order_is_decided_in_this_method": false}, "notes_on_the_results": {"notes": ["The remaining notes are on the crystal's structure and ground state.", "The magnetic order is undecided, since the lowest states are too close to rank with confidence.", "The gap depends on the order: in r²SCAN+U and on the same k-points, another state, with opposed spins and no net moment, has a gap that is 0.11 eV wider."]}, "run_times": {"this_property": ["Our DFT code, r²SCAN+U single point with density of states (18 atoms, 150 k-points, 810-point k-mesh for the density of states, spin-polarised): 2.4 min on 16 vCPUs (AMD EPYC)."]}}